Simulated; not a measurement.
{"formula": "Ta2MnFeIr2Zn2", "space_group": "P-4m2", "property": "plasma frequency and Fermi velocity", "method": {"name": "r²SCAN", "program": "The DFT code and BoltzTraP2 26.3.1", "known_error": "In our tests on 28 metals, its plasma frequencies missed the measured ones by 13% in the median and were mostly too high, most of all in the magnets Fe and FeSn, at 1.7 and 2.6 times the measured."}, "notes": ["BoltzTraP2 interpolated the bands from 168 irreducible k-points. The sums over the Fermi surface are at 300 K, without spin–orbit coupling. The plasma frequency is Drude's, unscreened. All electrons are taken to have one mean free path λ, which isn't calculated. Correlations that make electrons heavier are left out.", "These are the figures of the magnetic order that is given, and can change much with that order.", "The remaining notes are on the crystal's structure and ground state.", "r²SCAN puts the magnetic metals Cr, Fe and Co too low in energy beside many of their compounds, so one that has been made can seem unstable, most of all where that element is among its competing phases.", "r²SCAN can give a metal moments that are too large, or that the real one lacks, and can choose the wrong order."], "structure": {"cell": {"a": 4.307, "c": 6.277}, "sites": [["Ta", "2g", 0, 0.5, 0.2605], ["Mn", "1a", 0, 0, 0], ["Fe", "1c", 0.5, 0.5, 0.5], ["Ir", "1b", 0.5, 0.5, 0], ["Ir", "1d", 0, 0, 0.5], ["Zn", "2g", 0, 0.5, 0.7465]], "relaxed_in": "r²SCAN", "starting_structure": "a calculated one from the Open Quantum Materials Database"}, "values": {"plasma_frequency_eV": 2.4, "rms_fermi_velocity_1e5_m_per_s": 2.56, "resistivity_times_mean_free_path_1e-16_ohm_m2": 24.7, "lowest_plasma_frequency_eV": 1.97, "highest_plasma_frequency_eV": 3.08, "resistivity_times_mean_free_path_along_best_axis_1e-16_ohm_m2": 16.4, "resistivity_times_mean_free_path_along_worst_axis_1e-16_ohm_m2": 33.0, "spin_polarisation_of_current_percent": 20}, "ground_state": {"method": "r²SCAN", "program": "dft", "energy_above_hull_meV_per_atom": 54, "magnetic_order": "ferrimagnetic"}, "notes_on_the_results": {"notes": ["The plasma frequency is 1.97 eV in the ab plane and 3.08 along c, with a root mean square of 2.40.", "The resistivity times λ is 33.0 × 10⁻¹⁶ Ω m² in the ab plane and 16.4 along c, with a harmonic mean of 24.7.", "The mean plasma frequency is 1.86 eV for the majority spin and 1.52 eV for the minority spin, which add in squares. In these sums the two spins have 0.29 and 0.20 states per eV and atom, with root-mean-square velocities of 2.57 and 2.55 × 10⁵ m/s. With one relaxation time, the current's spin polarisation is 20%, in favour of the majority spin."]}, "run_times": {"this_property": ["r²SCAN single point with band energies, 3 runs (8 atoms, 720 k-points, spin-polarised): from 24 s (bands at 75 k-points) to 35 s (bands at 320 k-points) on 16 vCPUs (AMD EPYC), summing to 86 s.", "BoltzTraP2, band interpolation and Boltzmann transport, 2 runs (8 atoms, 10 bands): 5 s (168 irreducible k-points) and 6 s (75 irreducible k-points) on 4 vCPUs (AMD EPYC).", "Together these used 24 vCPU-minutes."]}}